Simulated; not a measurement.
{"formula": "KAg2PtF8", "space_group": "P-1", "property": "band gap", "method": {"name": "HSE06, without phonons or spin–orbit coupling, but for the values that name the coupling", "program": "dft", "known_error": "We have no test on such magnets, and in our tests on 44 magnetic insulators of 3d metals HSE06 missed the measured gap by 0.7 eV on average."}, "notes": ["Whether the gap is direct is judged in the zone of the magnetic cell, which is twice as large as the crystal's primitive cell and folds its bands.", "That is with the moments along c, and is only an estimate, since a magnet's band edges may be other states in the two methods.", "The remaining notes are on the crystal's structure and ground state.", "r²SCAN can choose the wrong magnetic order, or give one to a crystal that really has none."], "values": {"band_gap_eV": 1.32, "gap_type": "indirect", "least_direct_gap_eV": 1.36, "band_gap_with_spin_orbit_eV": 1.31, "sizes_of_the_largest_moments_within_atomic_spheres_μB": {"Ag": 0.29, "F": 0.17}}, "structure": {"cell": {"a": 4.543, "b": 5.329, "c": 7.416, "alpha": 91.38, "beta": 90.78, "gamma": 97.2}, "sites": [["K", "1a", 0, 0, 0], ["Ag", "2i", 0.479, 0.4975, 0.7574], ["Pt", "1b", 0, 0, 0.5], ["F", "2i", 0.1021, 0.7718, 0.308], ["F", "2i", 0.1175, 0.7827, 0.6884], ["F", "2i", 0.3705, 0.2307, 0.501], ["F", "2i", 0.5186, 0.269, -0.0025]], "relaxed_in": "r²SCAN", "starting_structure": "a calculated one from the Alexandria database"}, "ground_state": {"method": "r²SCAN", "program": "dft", "energy_above_hull_meV_per_atom": 54, "band_gap_eV": 0.56, "band_gap_with_spin_orbit_eV": 0.55, "magnetic_order": "antiferromagnetic"}, "notes_on_the_results": {"notes": ["The gap with spin–orbit coupling is HSE06's, less the 0.01 eV that the coupling takes from the gap in r²SCAN on this structure."]}, "run_times": {"this_property": ["HSE06 single point with band energies (24 atoms, 20 k-points, bands at 6 k-points, spin-polarised): 1.8 min on 16 vCPUs (Intel Xeon)."]}}